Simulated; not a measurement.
{"formula": "LiCuRuF6", "space_group": "Pc", "property": "Bader charges", "method": {"name": "r²SCAN, with Bader's analysis of the density", "program": "our DFT code", "known_error": "In our tests on over 100 crystals, our DFT code's and VASP's mean charges of an element differed by 0.01 e in the median, and by about 0.3 e at most, in perchlorates, where our DFT code's match a calculation with all the electrons."}, "notes": ["A Bader charge is not an oxidation state: in a salt it's usually smaller, and in an alloy it also counts how the atoms share the space.", "Our own script averages the atoms' charges, and gives any maximum of the density on a bond between two like atoms of a non-metal or metalloid to those atoms.", "The remaining notes are on the crystal's structure and ground state.", "r²SCAN can choose the wrong magnetic order, or give one to a crystal that really has none."], "caution": "The crystal's structure or ground state is in some doubt; see the notes after the results.", "values": {"mean_charges_e": {"Li": 0.92, "Cu": 1.34, "Ru": 1.89, "F": -0.69}, "mean_basin_volumes_Å3": {"Li": 3.0, "Cu": 9.4, "Ru": 11.9, "F": 12.8}}, "structure": {"cell": {"a": 4.644, "b": 4.602, "c": 10.365, "beta": 114.15}, "sites": [["Li", "2a", 0, 0.2353, 0], ["Cu", "2a", 0.3278, 0.2509, 0.3315], ["Ru", "2a", 0.6641, 0.2637, 0.6672], ["F", "2a", 0.0188, 0.4571, 0.833], ["F", "2a", 0.3181, 0.0658, 0.5015], ["F", "2a", 0.3501, 0.4482, 0.1684], ["F", "2a", 0.6332, 0.043, 0.8277], ["F", "2a", 0.7044, 0.48, 0.5139], ["F", "2a", 0.9627, 0.0202, 0.1573]], "relaxed_in": "r²SCAN", "starting_structure": "a calculated one from the Alexandria database"}, "ground_state": {"method": "r²SCAN", "program": "our DFT code", "energy_above_hull_meV_per_atom": 14, "magnetic_order": "ferromagnetic", "kind_of_order_is_decided_in_this_method": false}, "notes_on_the_results": {"notes": ["The remaining notes are on the crystal's structure and ground state.", "The crystal's relaxation began in space group P4_2nm with 18 atoms in the primitive cell, and didn't keep that symmetry.", "The magnetic order is undecided, since an order that lay near or below parallel spins in rougher runs has no final run on this structure.", "Without a U, the gap in r²SCAN of a compound with moments on an open d shell can be several times too narrow.", "The ground state leaves out spin–orbit coupling, which is strong on Ru, and can change or remove the moments, and with them the order and any gap."]}, "run_times": {"this_property": ["Our DFT code, r²SCAN single point with Bader charges (36 atoms, 128 k-points, spin-polarised): 3.8 min on 16 vCPUs (Intel Xeon)."]}}